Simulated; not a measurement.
{"formula": "PdGeSbO6", "space_group": "C2/c", "property": "refractive index and optical absorption", "method": {"name": "r²SCAN by independent particles, moved to HSE06's gap, without excitons, local fields, phonons or spin–orbit coupling", "program": "dft", "known_error": "We have no test on magnets, and in our tests on 54 other crystals with direct gaps over 1.2 eV, it missed the refractive index measured below the gap by 3% on average."}, "notes": ["Spin–orbit coupling, which is left out, may change the gap and this spectrum.", "The onsets share the error of HSE06's gap. In our one test on a magnet of a 4d or 5d metal HSE06's gap was about 2 eV wider than the measured one, and in 44 magnetic insulators of 3d metals it missed by 0.7 eV on average.", "Coordinates of k are in the reciprocal axes of the conventional cell.", "The remaining notes are on the crystal's structure and ground state.", "r²SCAN can choose the wrong magnetic order, or give one to a crystal that really has none."], "caution": "Some of these results are doubtful; see the notes after them.", "values": {"refractive_index_at_long_wavelengths": 2.55, "electronic_permittivity": 6.49, "refractive_index_at_589_nm": 3.25, "refractive_index_at_589_nm_by_polarisation": {"at 26° from a": 3.04, "along b": 3.22, "at 25° from c": 3.49}, "birefringence_at_long_wavelengths": 0.144, "birefringence_at_589_nm": 0.454, "abbe_number": null, "onset_of_direct_absorption_at_1_per_μm_eV": 1.73, "onset_above_band_gap_eV": 0.1, "onset_of_direct_absorption_at_10_per_μm_eV": 2.2, "direct_absorption_at_589_nm_per_μm": 4.9, "efficiency_of_an_ideal_solar_cell_0.5_μm_thick_by_direct_absorption_percent": 26.3}, "structure": {"cell": {"a": 5.018, "b": 8.853, "c": 8.819, "beta": 91.29}, "sites": [["Pd", "4a", 0, 0, 0], ["Ge", "4e", 0, 0.3466, 0.25], ["Sb", "4e", 0, 0.6796, 0.25], ["O", "8f", 0.15, 0.4948, 0.8675], ["O", "8f", 0.1734, 0.1969, 0.3642], ["O", "8f", 0.1867, 0.1601, 0.8713]], "relaxed_in": "r²SCAN", "starting_structure": "a calculated one from the Alexandria database"}, "ground_state": {"method": "r²SCAN", "program": "dft", "energy_above_hull_meV_per_atom": 78, "magnetic_order": "ferromagnetic", "kind_of_order_is_decided_in_this_method": false}, "notes_on_the_results": {"notes": ["Every transition is moved up by 1.24 eV, which makes the least direct gap 1.70 eV, as in HSE06. The band gap in HSE06 is 1.63 eV, and without phonons nothing is absorbed between the two.", "The transition across r²SCAN's least direct gap, at the zone-boundary point k = (0, 1, 0), is forbidden or nearly so: its Kane energy 2|p|²/m is under 0.01 eV. The first transition at that point whose mean Kane energy is 1 eV or more lies 2.42 eV higher.", "Some polarisation reaches 1 per μm at 1.71 eV, and at 2.17 eV all of them do, a spread of 0.45 eV. The first polarisation lies along b and the last at 32° from a, 90° apart.", "Up to 9 eV, the mean ε₂, smoothed by 0.1 eV, has peaks of 7.8 at 2.4 eV and 6.1 at 4.7 eV.", "Light of 589 nm lies above the direct gap, so the index there is the real part of a complex one, which we haven't tested and which can change fast with the wavelength. The mean index doesn't rise from 656 nm to 486, where it is 3.01 and 2.13, so it has no Abbe number.", "Sunlight (AM1.5G) offers 24.6 mA/cm² above the band gap of 1.63 eV, of which a film 500 nm thick on a mirror, with no reflection at its front, absorbs 21.6 by direct transitions. With only the radiative loss of a perfect absorber with that gap, a film's efficiency would be 26.3%. That is as uncertain as the absorption near the edge.", "The shift exceeds the gap that it corrects, so the strength of the absorption near the edge is uncertain. Where that absorption is strong, the index is uncertain too, even at long wavelengths. In a magnet one shift for all transitions is crude, and those within an ion's own shell, which colour many such crystals, are missing. If p, d or f levels of Sb form a band edge, spin–orbit coupling mixes them, which can brighten a weak or forbidden transition, though not one that parity forbids, and can shrink the spread between polarisations.", "HSE06 can hold up moments and open a false gap in a compound of a 4d or 5d metal that is really a metal, as many ruthenates and molybdates are.", "The remaining notes are on the crystal's structure and ground state.", "The crystal's relaxation began in space group P-31c with 18 atoms in the primitive cell, and didn't keep that symmetry.", "The magnetic order is undecided, since the lowest states are too close to rank with confidence.", "The gap depends on the order: in r²SCAN and on the same k-points, another state, with opposed spins and no net moment, has a gap that is 0.30 eV wider.", "Without a U, the gap in r²SCAN of a compound with moments on an open d shell can be several times too narrow."]}, "run_times": {"this_property": ["HSE06 single point with band energies (18 atoms, 32 k-points, bands at 4 k-points, spin-polarised): 35 s on 16 vCPUs (AMD EPYC).", "r²SCAN single point with independent-particle optics (18 atoms, 180 k-points, 90-point k-mesh for the optics, 141 bands, k·p interpolation between the k-points, spin-polarised): 25 s on 16 vCPUs (AMD EPYC).", "r²SCAN single point with independent-particle optics (18 atoms, 180 k-points, 1 k-point for the optics, 31 empty bands, spin-polarised): 31 s on 16 vCPUs (AMD EPYC).", "Together these used 24 vCPU-minutes."]}}